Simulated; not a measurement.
{"formula": "TiW(PO4)3", "space_group": "R3c", "property": "magnetic ordering temperature, exchange couplings and magnons", "method": {"name": "r²SCAN+U (U = 1.4 eV on Ti and 3 eV on W) fit to collinear orders' energies, with a classical Monte Carlo", "program": "The DFT code and UppASD 6.0.2", "known_error": "On oxides and fluorides with a U it was mostly too low, and came within a quarter of the measured ordering temperature for 7 of 9 in our first test but only 1 of 11 in a second, where it gave 0.1 to 2 times the measured one, and it was far too high for a ferromagnetic iodide."}, "notes": ["These values belong to the calculated collinear order, which may well not be the real one, and another order would have others.", "The couplings are from the energies of collinear orders, with the relaxed crystal held. 10 runs were made, in cells of up to 68 atoms. The k-meshes have 12 to 27 points.", "The magnons are from linear spin-wave theory without anisotropy.", "The Curie–Weiss temperature is much rougher than an ordering temperature, and can have the wrong sign where couplings compete.", "A coupling's neighbours are the number of such pairs that an atom of its first site has, on average.", "With the same couplings, quantum spins S would have mean-field and Curie–Weiss temperatures (S + 1)/S times as large as these classical ones.", "With a U the couplings and magnons may still be too strong. Classical spins order too low, which can hide that in the temperature.", "The values leave out spin–orbit coupling.", "The remaining notes are on the crystal's structure and ground state.", "The gap in r²SCAN+U may be too narrow, but a U on Mo or W can also open a gap in a crystal that is really a metal.", "The magnetic orders were compared without spin–orbit coupling, which is strong on W, and can change which is lowest.", "r²SCAN+U can choose the wrong magnetic order, or give one to a crystal that really has none.", "A U can give moments to a compound with one d electron that really has none, as it does the metal SrVO₃, and VO₂, whose ions really pair."], "structure": {"cell": {"a": 8.646, "c": 21.452}, "sites": [["Ti", "6a", 0, 0, 0.0001], ["W", "6a", 0, 0, 0.2197], ["P", "18b", 0.0035, 0.2866, 0.1098], ["O", "18b", 0.0223, 0.1931, 0.0533], ["O", "18b", 0.0278, 0.1967, 0.7716], ["O", "18b", 0.1568, 0.4665, 0.8363], ["O", "18b", 0.1662, 0.4708, 0.1163]], "relaxed_in": "r²SCAN+U (U = 1.4 eV on Ti and 3 eV on W)", "starting_structure": "a calculated one from the Materials Project"}, "values": {"neel_temperature_K": 1.6, "mean_field_temperature_K": 2.2, "curie_weiss_temperature_K": -2.2, "model_keeps_the_order": true, "magnon_bandwidth_meV": 1.1, "fastest_magnon_speed_km_per_s": 0.62, "mean_spins_with_what_they_induce_μB": {"W": 1.0}, "chief_couplings": [{"pair": "W–W", "distance_Å": 6.14, "neighbours": 6, "spins": "opposed", "J_meV": -0.09}]}, "ground_state": {"method": "r²SCAN+U", "program": "dft", "energy_above_hull_meV_per_atom": 7, "magnetic_order": "antiferromagnetic"}, "notes_on_the_results": {"notes": ["They are fitted to E = −Σ J e·e over pairs of unit vectors, so a positive J favours parallel spins. There are 3 couplings, out to 8.7 Å, which take in those of longer bonds. Of the couplings, 2 are too small to tell from none, and taken as none. The fit misses the energies by 0.00 meV per spin, where those energies span 0.57 meV per spin.", "All of one atom's couplings add up to: W +0.57 meV. In such a sum each counts as positive where it favours this order. In the model, parallel spins lie 0.57 meV per spin above this order, with the structure held.", "In the model this order is stable against every small turn, so no spiral, canting or other order lies lower."]}, "run_times": {"this_property": ["r²SCAN+U single point, 9 runs (spin-polarised): from 22 s (34 atoms, 3×3×3 k-mesh) to 51 s (68 atoms, 12 k-points) on 16 vCPUs (AMD EPYC), summing to 5.5 min.", "r²SCAN+U single point (34 atoms, 3×3×3 k-mesh, spin-polarised): 31 s on 4 vCPUs (AMD EPYC).", "UppASD, classical Heisenberg Monte Carlo temperature scan with the model's ground state and spin waves (2 spins and 6 couplings per cell, supercells of some thousands of spins): 16 s on 16 vCPUs (Intel Xeon).", "Together these used 95 vCPU-minutes."]}}